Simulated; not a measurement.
{"formula": "CsPbCl3", "space_group": "Pm-3m", "property": "relaxed structure and ground state", "method": {"name": "PBE", "program": "VASP 6.6.1", "in_general": "The crystal is relaxed with density functional theory in VASP, a plane-wave PAW code, using PBE, a GGA functional, with spin. DFT starts from a learned potential's guess (PET-MAD or PET-OMat) where that lies near the starting structure, and from the starting structure too where the guess goes far. A few collinear magnetic orders are tried wherever a moment survives, and the relaxation keeps the starting symmetry unless such an order lowers it. All this is at 0 K, for perfectly ordered crystals, without zero-point energy, spin–orbit coupling, a Hubbard U or long-range dispersion forces. VASP gives the energies, forces and stresses, and our own optimiser moves the atoms and the cell, with the stress corrected for the finite cutoff.", "caveats": ["Spin–orbit coupling, which is left out, may narrow this gap. In our tests on 186 insulators with lead, pooled over methods from PBE and r²SCAN to hybrids and G₀W₀, it took 0.3 eV off the gap in the median, and up to 1.4."]}, "structure": {"cell": {"a": 5.736}, "sites": [["Cs", "1a", 0, 0, 0], ["Pb", "1b", 0.5, 0.5, 0.5], ["Cl", "3c", 0, 0.5, 0.5]], "relaxed_in": "PBE", "starting_structure": "a calculated one from the Materials Project", "before_relaxation": {"space_group": "Pm-3m", "cell": {"a": 5.68}, "sites": [["Cs", "1a", 0, 0, 0], ["Pb", "1b", 0.5, 0.5, 0.5], ["Cl", "3c", 0, 0.5, 0.5]]}}, "values": {"volume_Å3_per_atom": 37.75, "density_g_per_cm3": 3.93, "formation_energy_eV_per_atom": -1.557, "band_gap_eV": 2.22, "least_direct_gap_eV": 2.22, "magnetic_order": "none"}, "notes_on_the_results": {"notes": ["Relaxed CsPbCl₃: space group Pm-3m, 5 atoms in the primitive cell, 37.75 Å³ per atom, 3.93 g/cm³", "Neighbours: Cs has 12 Cl at 4.06 Å [CsCl₁₂ cuboctahedron]. Pb has 6 Cl at 2.87 Å [PbCl₆ octahedron]. Cl has 2 Pb at 2.87 Å (180° apart) and 4 Cs at 4.06 Å.", "Formation energy: −1.557 eV per atom, from bcc Cs (space group Im-3m), fcc Pb (space group Fm-3m) and Cl₂ molecules.", "Magnetism: no moments survive from a start with parallel spins.", "Band gap (PBE): 2.22 eV, direct, at R. Spin–orbit coupling, which is left out, may narrow this gap. In our tests on 186 insulators with lead, pooled over methods from PBE and r²SCAN to hybrids and G₀W₀, it took 0.3 eV off the gap in the median, and up to 1.4."]}, "run_times": {"this_calculation": ["VASP, PBE single point (5 atoms, 32 k-points, spin-polarised, light settings): 28 s on 16 vCPUs (AMD EPYC).", "The learned potential PET-OMat, finite-difference Hessian to precondition DFT's relaxation, 2 runs (5 atoms): 8 to 10 s each on 4 vCPUs (AMD EPYC).", "VASP, PBE relaxation, 2 runs (5 atoms): 33 s (32 k-points, 4 steps) and 42 s (108 k-points, 3 steps) on 16 vCPUs (AMD EPYC).", "VASP, PBE single point with band energies (5 atoms, 54 k-points, bands at 51 k-points): 31 s on 16 vCPUs (AMD EPYC).", "Together these used 37 vCPU-minutes."]}}